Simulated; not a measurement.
{"formula": "TaBO4", "space_group": "I4_1/amd", "property": "phonon spectrum", "method": {"name": "harmonic phonons by finite displacements in r²SCAN", "program": "The DFT code for the forces and phonopy 4.13 for the interpolation, with our own scripts for the force constants and sums", "known_error": "In our tests of r²SCAN on insulators without moments, the highest optical frequency at Γ, without any longitudinal shift, was typically 1.3% from the measured one (91 crystals) and the entropy at 298 K 1.2% (62), with nine in ten within about 6 and 4%, but one soft polar mode was 30% too low."}, "notes": ["The force constants are from frozen waves at 7 distinct wavevectors, on a superlattice that is at least 10 Å across.", "The LO–TO splitting is from Born charges and ε∞ found by perturbation theory with r²SCAN.", "The optical frequencies at Γ are without the shift of the longitudinal modes.", "The sums over the modes are given whether or not the crystal survives to each temperature, and leave out anharmonicity and thermal expansion.", "An instability between the calculated wavevectors could be missed, as could a weak one to a uniform strain.", "The Debye temperature is that of a Debye spectrum with the same mean frequency, and can lie far from the usual one, which rests on the sound waves.", "The dispersion's lines are in the reciprocal axes of the conventional cell, and run from Γ up to the wave that doubles the primitive cell. A point with * is interpolated, which is least sure for the lowest branches, and can make a real mode imaginary. At ζ = 0 the longitudinal modes have their shift for that direction.", "Wavevectors q are in the reciprocal axes of the conventional cell.", "The values leave out spin–orbit coupling.", "The remaining notes are on the crystal's structure and ground state.", "In a wide-gap oxide of Ti, V, Nb, Ta, Mo or W, the gap in r²SCAN is typically 0 to 15% below the measured edge of absorption, by our tests."], "structure": {"origin_choice": 2, "cell": {"a": 6.223, "c": 5.481}, "sites": [["Ta", "4a", 0, 0.75, 0.125], ["B", "4b", 0, 0.25, 0.375], ["O", "16h", 0, 0.0715, 0.1997]], "relaxed_in": "r²SCAN", "starting_structure": "a measured one from the Crystallography Open Database"}, "values": {"has_imaginary_modes": false, "highest_frequency_cm-1": 1166, "optical_frequencies_at_gamma_cm-1": [162, 190, 204, 204, 284, 284, 293, 293, 328, 342, 428, 455, 455, 489, 504, 504, 547, 569, 584, 584, 706, 712, 712, 759, 831, 831, 834, 903, 903, 950, 975, 982, 1004], "highest_longitudinal_frequency_at_gamma_cm-1": 1165, "frequencies_at_zone_boundary_cm-1": {"q = (0, 0, 1)": [100, 100, 168, 168, 220, 220, 318, 318, 320, 320, 328, 328, 388, 388, 463, 463, 469, 469, 480, 480, 581, 581, 651, 651, 704, 704, 820, 820, 823, 823, 920, 920, 970, 970, 1056, 1056], "q = (1/2, 0, 1/2)": [114, 151, 169, 198, 214, 237, 240, 250, 291, 306, 312, 326, 386, 436, 444, 464, 470, 490, 510, 520, 616, 620, 646, 664, 671, 677, 821, 842, 863, 881, 885, 905, 951, 973, 975, 1123], "q = (1/2, 1/2, 0)": [137, 137, 176, 176, 203, 203, 264, 264, 316, 316, 323, 323, 424, 424, 446, 446, 478, 478, 485, 485, 629, 629, 675, 675, 698, 698, 789, 789, 883, 883, 958, 958, 958, 958, 1010, 1010]}, "dispersion_cm-1": {"(ζ, 0, 0)": {"ζ = 0": [0, 0, 0, 162, 190, 204, 204, 284, 284, 293, 328, 342, 395, 428, 455, 455, 489, 504, 526, 547, 569, 584, 597, 706, 712, 712, 759, 831, 834, 903, 903, 950, 975, 982, 1004, 1043], "ζ = 1/2": [77, 113, 172, 191, 193, 207, 235, 303, 307, 309, 323, 354, 359, 435, 450, 463, 471, 471, 492, 514, 582, 620, 651, 677, 705, 708, 777, 826, 830, 900, 911, 942, 955, 989, 1002, 1053], "ζ = 1": [100, 100, 168, 168, 220, 220, 318, 318, 320, 320, 328, 328, 388, 388, 463, 463, 469, 469, 480, 480, 581, 581, 651, 651, 704, 704, 820, 820, 823, 823, 920, 920, 970, 970, 1056, 1056]}, "(ζ, ζ, 0)": {"ζ = 0": [0, 0, 0, 162, 190, 204, 204, 284, 284, 293, 328, 342, 395, 428, 455, 455, 489, 504, 526, 547, 569, 584, 597, 706, 712, 712, 759, 831, 834, 903, 903, 950, 975, 982, 1004, 1043], "ζ = 1/4*": [83, 105, 128, 176, 187, 213, 213, 293, 295, 295, 326, 346, 391, 426, 461, 468, 474, 485, 501, 509, 586, 627, 640, 674, 703, 724, 772, 797, 866, 896, 914, 950, 979, 990, 991, 1031], "ζ = 1/2": [137, 137, 176, 176, 203, 203, 264, 264, 316, 316, 323, 323, 424, 424, 446, 446, 478, 478, 485, 485, 629, 629, 675, 675, 698, 698, 789, 789, 883, 883, 958, 958, 958, 958, 1010, 1010]}, "(0, 0, ζ)": {"ζ = 0": [0, 0, 0, 162, 190, 204, 204, 284, 284, 293, 293, 328, 342, 455, 455, 489, 504, 504, 543, 547, 569, 584, 584, 706, 712, 712, 765, 831, 831, 834, 903, 903, 975, 982, 1004, 1165], "ζ = 1/2": [113, 113, 193, 193, 209, 210, 223, 276, 276, 305, 305, 345, 354, 455, 455, 455, 476, 496, 512, 512, 603, 619, 619, 661, 664, 664, 814, 861, 861, 877, 887, 887, 951, 956, 988, 1156], "ζ = 1": [100, 100, 168, 168, 220, 220, 318, 318, 320, 320, 328, 328, 388, 388, 463, 463, 469, 469, 480, 480, 581, 581, 651, 651, 704, 704, 820, 820, 823, 823, 920, 920, 970, 970, 1056, 1056]}}, "density_of_states": {"bin_width_cm-1": 100, "percent_of_modes": [1, 11, 13, 11, 15, 6, 14, 3, 11, 12, 2, 1]}, "mean_frequency_cm-1": 545, "mean_frequency_by_element_cm-1": {"Ta": 203, "B": 811, "O": 564}, "debye_temperature_of_the_mean_frequency_K": 1045, "widest_gap_cm-1": 35, "branch_groups": [{"branches": 20, "range_cm-1": [0, 547], "kinetic_energy_percent": {"O": 66, "Ta": 29}}, {"branches": 6, "range_cm-1": [569, 724], "kinetic_energy_percent": {"O": 90}}, {"branches": 10, "range_cm-1": [759, 1166], "kinetic_energy_percent": {"O": 55, "B": 44}}], "zero_point_energy_meV_per_atom": 101.3, "vibrational_free_energy_meV_per_atom": {"50 K": 101, "100 K": 101, "200 K": 96, "298 K": 87, "600 K": 29, "1000 K": -98}, "vibrational_entropy_J_per_K_mol_atoms": {"50 K": 0.3, "100 K": 2.0, "200 K": 6.7, "298 K": 11.7, "600 K": 24.5, "1000 K": 36.0}, "isochoric_heat_capacity_J_per_K_mol_atoms": {"50 K": 1.0, "100 K": 4.1, "200 K": 10.2, "298 K": 14.8, "600 K": 21.2, "1000 K": 23.4}, "isochoric_specific_heat_at_298_K_J_per_g_K": 0.346, "mean_on_site_force_constant_N_per_m": {"Ta": 572, "B": 450, "O": 353}, "rms_displacement_along_one_axis_at_298_K_Å": {"Ta": 0.042, "B": 0.056, "O": 0.061}, "rms_displacement_along_one_axis_at_0_K_Å": {"Ta": 0.024, "B": 0.048, "O": 0.048}, "rms_displacement_by_axis_at_298_K_Å": {"Ta": {"c": 0.04, "perpendicular to c": 0.043}, "B": {"c": 0.051, "perpendicular to c": 0.058}, "O": {"c": 0.053, "perpendicular to c": 0.064}}}, "ground_state": {"method": "r²SCAN", "program": "dft", "energy_above_hull_meV_per_atom": 0, "magnetic_order": "none"}, "notes_on_the_results": {"notes": ["The zone's boundary is listed only where a wave doubles the cell. The softest mode there has 87% of its kinetic energy on Ta and 11% on O, and moves the atoms mostly perpendicular to c. Ta moves furthest."]}, "run_times": {"this_property": ["r²SCAN single point, 9 runs (12 atoms, 128 k-points): 7 to 16 s each on 4 vCPUs (AMD EPYC), summing to 95 s.", "r²SCAN single point, 32 runs: from 8 s (24 atoms, 64 k-points) to 24 s (48 atoms, 32 k-points) on 16 vCPUs (AMD EPYC), summing to 6.9 min.", "r²SCAN DFPT permittivity and Born charges with their ground state (12 atoms, 5×5×5 k-mesh, further k-points of its own for the field's response): 6 s on 4 vCPUs (AMD EPYC 9R45).", "phonopy, phonon spectrum and thermal properties from given force constants (12 atoms): 3 s on 4 vCPUs (AMD EPYC).", "phonopy, phonon density of states from given force constants (12 atoms): 2 s on 4 vCPUs (AMD EPYC).", "phonopy, phonon dispersion from given force constants (12 atoms): 1 s on 4 vCPUs (AMD EPYC).", "Together these used 1.9 vCPU-hours."]}}